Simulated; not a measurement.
{"formula": "MgMo0.25Cr0.75O4", "space_group": "C2/m", "property": "random alloy", "of": {"alloy": "MgMo1-xCrxO4", "x": 0.75}, "method": {"name": "r²SCAN on a special quasirandom cell of 120 atoms, at 0 K and without the entropy of mixing; the gap is HSE06's without spin–orbit coupling, self-consistent on one k-point, plus what a dense mesh adds in the end members, and with degenerate band edges averaged", "program": "The DFT code, and icet 4.0 for the arrangement", "known_error": "We have no test on chromates, and in our tests on 35 oxides of other early transition metals with wide gaps, HSE06 lay 1.0 eV above the measured edge of absorption on average; in 15 alloys, mostly of tetrahedral semiconductors, its bowing was 0.2 eV off on average."}, "notes": ["A point with no name holds a band edge of an end member, and in the alloy may lie on a valley's slope.", "In our tests two codes' mixing energies differed by up to 1.3 meV per atom, which here would be 0.04 eV in the interaction parameter.", "The distances are means over each shared site's 4 nearest atoms.", "Mo is spread evenly over 2 kinds of site, though real atoms may prefer one.", "Coordinates of k are in the reciprocal axes of the conventional cell."], "caution": "Some of these results are doubtful; see the notes after them.", "structure": {"cell": {"a": 10, "b": 9.173, "c": 6.813, "beta": 104.81}, "sites": [["Mg", "4g", 0, 0.1808, 0], ["Mg", "4i", 0.2037, 0, 0.3618], [{"Mo": 0.25, "Cr": 0.75}, "4h", 0, 0.2534, 0.5], [{"Mo": 0.25, "Cr": 0.75}, "4i", 0.2738, 0, 0.9078], ["O", "4i", 0.1428, 0, 0.0358], ["O", "4i", 0.2092, 0, 0.6611], ["O", "8j", 0.0441, 0.1546, 0.3127], ["O", "8j", 0.136, 0.3515, 0.0272], ["O", "8j", 0.1355, 0.3541, 0.6061]], "relaxed_in": "r²SCAN", "starting_structure": "one between the relaxed MgMoO4 and MgCrO4, both begun in the structure of MgMoO4, which is a measured one from the Crystallography Open Database"}, "values": {"band_gap_eV": 3.85, "band_gap_with_spin_orbit_eV": 3.85, "gap_type": null, "valence_top_at": "Γ", "conduction_bottom_at": "Γ", "gaps_to_the_conduction_edge_at_other_points_eV": {"zone-boundary point k = (1, 0, −0.5)": 3.97, "near k = (0.27, 0, −0.31)": 3.98, "near k = (0.81, 0, 0.23)": 4.01, "zone-boundary point k = (1, 0, 0)": 4.04}, "bowing_at_this_x_eV": 1.55, "end_members_gaps_in_this_structure_eV": {"MgMoO4": 5.2, "MgCrO4": 3.78}, "mixing_energy_meV_per_atom": 2.0, "interaction_parameter_eV_per_shared_site": 0.065, "formation_energy_eV_per_atom": -2.319, "density_g_per_cm3": 3.33, "volume_Å3_per_atom": 12.59, "volume_above_vegards_law_percent": -0.1, "mean_nearest_neighbour_distances_Å": {"Mo–O": 1.76, "Cr–O": 1.64}}, "ground_state": {"method": "r²SCAN", "program": "dft", "energy_above_hull_meV_per_atom": 13}, "notes_on_the_results": {"notes": ["The direct and indirect gaps are too close to tell which is the smaller.", "Among measured and predicted phases the hull is of MgCrO4 (Cmcm) and MgMoO4 (C2/m), and lies 11 meV per atom below the end members in this structure, from which the mixing energy is taken.", "The structure is the supercell's average, in MgMoO4's symmetry, and the atoms lie up to 0.27 Å from its sites. A learned potential took the relaxation's first steps, and DFT finished it.", "The formation energy is relative to hcp Mg, antiferromagnetic bcc Cr, bcc Mo and O₂ molecules."]}, "run_times": {"this_property": ["r²SCAN single point (24 atoms, 36 k-points, spin-polarised): 7 s on 16 vCPUs (Intel Xeon).", "r²SCAN single point (24 atoms, 120 k-points): 38 s on 4 vCPUs (Intel Xeon Platinum 8375C).", "r²SCAN relaxation (24 atoms, 36 k-points, 5 steps): 14 s on 4 vCPUs (Intel Xeon 6975P-C).", "r²SCAN single point with band energies, 4 runs (24 atoms, 36 k-points): from 4 s (bands at 20 k-points) to 16 s (bands at 76 k-points) on 16 vCPUs (AMD EPYC), summing to 34 s.", "The learned potential PET-OMat, first guess at the structure, which DFT may not use (24 atoms): 13 s on 4 vCPUs (AMD EPYC).", "r²SCAN single point, 3 runs (24 atoms): from 21 s (36 k-points, spin-polarised) to 23 s (40 k-points) on 4 vCPUs (Intel Xeon), summing to 67 s.", "r²SCAN single point, 2 runs (24 atoms): 13 s (45 k-points, spin-polarised) and 18 s (147 k-points) on 16 vCPUs (Intel Xeon).", "r²SCAN relaxation, 3 runs: from 10 s (24 atoms, 36 k-points, 5 steps) to 2.1 min (120 atoms, 2×2×2 k-mesh, 5 steps) on 16 vCPUs (Intel Xeon), summing to 2.4 min.", "r²SCAN single point with band energies, 3 runs: from 7 s (24 atoms, 36 k-points, bands at 20 k-points) to 65 s (120 atoms, 1 k-point, bands at 7 k-points) on 16 vCPUs (Intel Xeon), summing to 83 s.", "r²SCAN single point with band energies, 2 runs (24 atoms, 5 k-points, bands at 5 k-points): 11 to 12 s each on 4 vCPUs (Intel Xeon).", "The learned potential PET-MAD, relaxations of the shaken end members, with the choice of their supercell (120 atoms): 73 s on 4 vCPUs (Intel Xeon).", "HSE06 single point with band energies, 4 runs (24 atoms, bands at 5 k-points): from 24 s (5 k-points) to 61 s (18 k-points) on 16 vCPUs (Intel Xeon), summing to 2.6 min.", "icet and the learned potential PET-MAD, search for a special quasirandom structure, and its relaxation to start DFT from (120 atoms): 51 s on 4 vCPUs (Intel Xeon).", "r²SCAN+SOC single point with band energies, 2 runs (24 atoms, 5 k-points, bands at 5 k-points): 10 to 13 s each on 16 vCPUs (Intel Xeon).", "HSE06 single point with unfolded bands (120 atoms, 1 k-point, bands at 5 k-points): 51 min on 16 vCPUs (Intel Xeon).", "Together these used 16 vCPU-hours.", "Its runs, timed or not, include those on its pure end members."]}}